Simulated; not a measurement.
{"formula": "TiO", "space_group": "P-6m2", "property": "electric field gradients and quadrupole couplings", "method": {"name": "r²SCAN+U (U = 1.4 eV on Ti)", "program": "dft", "known_error": "In our tests on 74 crystals, none a known magnet or with a U, 83 quadrupole couplings lay typically 10% from the measured ones, but small ones can be far off, and in four salts with nearly degenerate d orbitals Fe's Mössbauer splittings were mostly 1.6 to 3 times too large."}, "notes": ["The gradients are for atoms at rest. Vzz is the tensor's principal value of largest size. A coupling is the size of eQVzz/h, for the isotope's tabulated quadrupole moment Q (Stone, IAEA, INDC(NDS)-0833, 2021).", "The remaining notes are on the crystal's structure and ground state.", "A real form can lie above another if it is made at high pressure or temperature. DFT can also misrank two forms, as r²SCAN puts rutile above anatase, and hcp Co above bcc."], "caution": "Some of these results are doubtful; see the notes after them.", "values": {"sites": {"Ti": {"Vzz_1e21_V_per_m2": 1.53, "asymmetry": 0.0, "Vzz_axis": "along c", "isotope": "49Ti", "quadrupole_coupling_size_MHz": 9.14, "highest_NQR_line_MHz": 1.96}, "O": {"Vzz_1e21_V_per_m2": 0.72, "asymmetry": 0.0, "isotope": "17O", "quadrupole_coupling_size_MHz": 0.447, "highest_NQR_line_MHz": 0.134}}}, "structure": {"cell": {"a": 2.813, "c": 2.823}, "sites": [["Ti", "1a", 0, 0, 0], ["O", "1d", "1/3", "2/3", 0.5]], "relaxed_in": "r²SCAN+U (U = 1.4 eV on Ti)", "starting_structure": "a calculated one from the Open Quantum Materials Database"}, "ground_state": {"method": "r²SCAN+U", "program": "dft", "energy_above_hull_meV_per_atom": 96, "magnetic_order": "none"}, "notes_on_the_results": {"notes": ["At O, a coarser mesh of k-points may change the gradient by up to a quarter, or by 0.04 × 10²¹ V/m² where it is small.", "The remaining notes are on the crystal's structure and ground state.", "Another structure of this formula, one from the Materials Project in space group P-62m, lies 83 meV per atom below the crystal.", "The lowest calculated mixture of competing phases rests on the fitted energy of Ti, with which that metal's compounds are usually off by 0.1 eV for each of its atoms, and seldom by over 0.3. Alloys and other metal-rich compounds of Ti are left out in r²SCAN+U, and one of them might lower the mixture.", "The crystal comes out as a metal with its U, which suits insulators: a U favours moments, and an order of charges or orbitals that would open a gap can be missed."]}, "run_times": {"this_property": ["r²SCAN+U single point with electric field gradients, 2 runs (2 atoms): 13 s (29×29×29 k-mesh) and 31 s (62,400 k-points) on 4 vCPUs (AMD EPYC)."]}}